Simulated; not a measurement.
{"formula": "RbPbYCl6", "space_group": "P-31c", "property": "Bader charges", "method": {"name": "r²SCAN+rVV10, with Bader's analysis of the density", "program": "our DFT code", "known_error": "In our tests on over 100 crystals, our DFT code's and VASP's mean charges of an element differed by 0.01 e in the median, and by about 0.3 e at most, in perchlorates, where our DFT code's match a calculation with all the electrons."}, "notes": ["A Bader charge is not an oxidation state: in a salt it's usually smaller, and in an alloy it also counts how the atoms share the space.", "Our own script averages the atoms' charges, and gives any maximum of the density on a bond between two like atoms of a non-metal or metalloid to those atoms.", "The values leave out spin–orbit coupling.", "The remaining notes are on the crystal's structure and ground state.", "The gap of a halide in r²SCAN+rVV10 is typically 25 to 35% too narrow, by our tests.", "With spin–orbit coupling a gap in r²SCAN+rVV10 is usually too narrow, so it needn't be nearer the real one than the gap without."], "values": {"mean_charges_e": {"Rb": 0.88, "Pb": 1.35, "Y": 2.18, "Cl": -0.74}, "mean_basin_volumes_Å3": {"Rb": 29.0, "Pb": 24.5, "Y": 14.0, "Cl": 36.8}}, "structure": {"cell": {"a": 7.298, "c": 13.123}, "sites": [["Rb", "2b", 0, 0, 0], ["Pb", "2c", "1/3", "2/3", 0.25], ["Y", "2d", "2/3", "1/3", 0.25], ["Cl", "12i", 0.0251, 0.3849, 0.6338]], "relaxed_in": "r²SCAN+rVV10", "starting_structure": "a calculated one from the Alexandria database"}, "ground_state": {"method": "r²SCAN+rVV10", "program": "our DFT code", "energy_above_hull_meV_per_atom": 49, "magnetic_order": "none"}, "notes_on_the_results": {"notes": ["The basins leave out 5% of the cell, where the density is under 0.001 electrons per bohr³."]}, "run_times": {"this_property": ["Our DFT code, r²SCAN+rVV10 single point with Bader charges (18 atoms, 75 k-points): 14 s on 16 vCPUs (Intel Xeon)."]}}